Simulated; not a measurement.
{"material": "amorphous Ge₁₈Te₄₇S₃₅", "family": "selector and phase-change alloys", "design": {"base": "Te", "second": "Ge", "second_percent": 18, "third": "S", "third_percent": 35, "fourth": null, "fourth_percent": 0}, "nominal_atomic_percent": {"Ge": 18.0, "S": 35.0, "Te": 47.0}, "method": "One cell of this glass, which learned potentials quenched from the melt and DFT then relaxed. One cell's values scatter about the glass's. The melts were cooled under a load, which was chosen to bring six trial glasses near their measured densities. So fast a quench leaves more disorder than a real glass has, and the composition may really crystallise or unmix. VASP then calculated the cells in r²SCAN+rVV10 at one k-point, without spin. A cell counts as relaxed if no force is over 0.15 eV/Å. A learned potential proposes how the ions follow a strain or a field, and directions in which it slides are pinned. That can leave one cell's modulus a fifth too high. The moduli are Voigt's averages, an upper bound. Neighbours are counted within 0.4 Å of the sum of their covalent radii but not across four-membered rings, and their means are over the atoms. The mean bond length averages each kind of bond's median. The formation energy is from the elements' crystals and molecules, whose runs had their own cutoff and k-meshes, with no correction. The electrons' responses are plain r²SCAN's. The spectrum is of independent electrons on a finer mesh, with the empty bands raised by HSE06's shift. Tauc's line is fitted where α is 100,000 to 400,000 per cm. The index is at 1550 nm, from that spectrum alone. The index leaves out the defects' absorption, below the Tauc gap or under 0.25 eV in r²SCAN. A nearly gapless cell's index can be a fifth from the others'.", "check_against_measurements": {"summary": "Against measurements on chalcogenide films and glasses, this method's mean error, and its root-mean-square error in a change, were: density 3% low and 4% (32 cases, and 1 with no value); Young's modulus 14% low and 20% (32 cases); index 7% high and 11% (18 cases); dielectric constant κ 4% high and 24% (8 cases, and 2 with no value); Tauc gap 22% low and 29% (27 cases). Over amorphous materials of all sorts, they were 1% high and 2% for 50 bond lengths, and 1% high and 13% for 53 coordination numbers. Between like materials the Tauc gap did no better than predicting no change. There were too few cases to judge dielectric constant κ. No formation energy or thermal conductivity was compared.", "properties": {"density": {"bar": "met", "least_change_taken_as_resolved": "10%"}, "Young's modulus": {"bar": "missed, with an error in a change of 20%, against a bar of 13% and 44% for predicting no change", "least_change_taken_as_resolved": "22%"}, "refractive index": {"bar": "missed, with an error in a change of 11%, against a bar of 3.5% and 22% for predicting no change", "least_change_taken_as_resolved": "13%"}, "mean bond length": {"bar": "missed, with an error in a change of 2.7% among films, against a bar of 2% and 22% for predicting no change", "least_change_taken_as_resolved": "4%"}, "mean coordination number": {"bar": "missed, with an error in a change of 13% (15% among films), against a bar of 10% and 69% for predicting no change", "least_change_taken_as_resolved": "17%"}}, "failed": {"Tauc gap, between like materials": "an error in a change of 29%, against a bar of 9% and 24% for predicting no change"}}, "caution": "Some of these results are doubtful; see the notes after them.", "atoms_in_the_cell": {"Ge": 18, "S": 35, "Te": 47}, "density_g_per_cm3": 4.326, "youngs_modulus_gpa": 17.809, "mean_coordination": 2.42, "mean_bond_length_angstrom": 2.467, "formation_energy_ev_per_atom": -0.099, "bulk_modulus_gpa": 13.943, "shear_modulus_gpa": 6.918, "failures": [], "structure_from_the_learned_potential": {"cubic_cell_side_angstrom": 14.643, "positions_angstrom": {"Ge": [[5.47, 11.649, 11.113], [1.631, 1.624, 8.779], [13.387, 3.422, 7.677], [8.19, 12.175, 9.232], [10.19, 3.927, 6.905], [1.825, 12.44, 4.865], [4.242, 13.038, 14.151], [10.793, 11.41, 8.245], [3.111, 14.202, 11.021], [5.021, 1.508, 8.778], [13.942, 10.162, 3.869], [6.858, 0.894, 3.758], [5.867, 9.959, 8.104], [7.545, 2.735, 7.759], [10.993, 11.774, 4.811], [5.621, 1.567, 0.503], [13.743, 11.859, 6.801], [3.921, 14.144, 2.687]], "S": [[3.725, 12.367, 9.943], [5.971, 13.54, 3.31], [6.924, 0.605, 8.024], [12.525, 3.873, 9.65], [11.826, 10.502, 3.158], [14.542, 1.53, 7.403], [5.99, 9.638, 10.323], [10.805, 6.5, 13.577], [8.353, 3.302, 5.721], [7.272, 2.103, 1.928], [6.676, 11.97, 7.601], [6.126, 14.202, 14.221], [9.15, 12.761, 4.083], [14.434, 5.228, 6.871], [3.679, 1.419, 1.58], [1.113, 14.59, 10.171], [0.278, 12.082, 3.293], [9.82, 13.422, 8.349], [4.822, 11.095, 13.183], [9.432, 10.344, 9.639], [4.655, 1.158, 10.958], [1.061, 12.869, 6.945], [5.395, 1.95, 5.099], [3.33, 0.844, 7.535], [14.101, 9.804, 6.048], [3.229, 12.458, 1.415], [7.287, 12.956, 11.127], [5.611, 3.646, 8.406], [12.939, 11.517, 8.854], [12.406, 13.259, 5.667], [2.5, 14.499, 4.34], [2.516, 13.995, 13.144], [9.377, 3.282, 8.911], [11.836, 2.632, 6.234], [10.49, 10.266, 6.37]], "Te": [[12.68, 0.536, 11.578], [13.142, 12.459, 12.006], [9.047, 7.874, 3.169], [2.152, 8.735, 10.633], [9.16, 0.489, 4.923], [8.242, 6.375, 8.626], [0.401, 6.686, 14.163], [12.811, 6.363, 10.303], [9.037, 1.457, 13.897], [11.007, 2.883, 2.486], [10.83, 13.623, 0.643], [2.055, 3.9, 9.919], [13.21, 12.317, 0.11], [4.324, 7.664, 1.612], [6.068, 9.79, 1.324], [13.711, 8.804, 12.113], [7.391, 8.275, 6.817], [9.584, 10.276, 13.169], [12.707, 5.964, 4.565], [2.108, 5.008, 1.197], [5.544, 6.116, 10.79], [9.945, 0.707, 11.414], [7.204, 5.908, 2.751], [9.881, 6.827, 11.209], [2.946, 6.958, 6.641], [5.752, 6.06, 5.221], [7.162, 9.86, 3.82], [0.132, 1.243, 1.031], [5.397, 3.607, 13.576], [4.406, 3.878, 3.961], [10.71, 6.425, 6.625], [1.961, 9.118, 1.007], [2.038, 4.357, 5.764], [3.336, 9.932, 7.42], [3.243, 6.769, 12.242], [11.362, 5.625, 2.156], [11.694, 8.684, 14.115], [13.888, 4.414, 12.961], [12.151, 1.859, 0.172], [0.431, 3.429, 2.668], [3.647, 10.587, 4.752], [7.28, 7.096, 12.682], [9.096, 11.393, 0.947], [1.498, 2.971, 12.49], [0.245, 7.978, 2.901], [8.112, 4.216, 13.543], [0.844, 7.172, 8.697]]}}, "structure_relaxed_by_dft": {"cubic_cell_side_angstrom": 14.789, "positions_angstrom": {"Ge": [[5.532, 11.781, 11.113], [1.591, 1.647, 8.776], [13.419, 3.334, 7.853], [8.257, 12.37, 9.252], [10.139, 4.058, 7.292], [1.748, 12.474, 4.735], [4.338, 13.122, 14.178], [10.884, 11.634, 8.27], [3.108, 14.353, 11.069], [4.959, 1.564, 8.838], [13.915, 10.157, 3.841], [6.894, 0.81, 3.77], [5.916, 10.196, 8.039], [7.491, 2.817, 7.925], [11.024, 11.89, 4.782], [5.716, 1.546, 0.485], [13.814, 11.981, 6.744], [3.993, 14.162, 2.614]], "S": [[3.784, 12.546, 9.95], [6.041, 13.581, 3.282], [6.888, 0.672, 8.144], [12.493, 3.502, 9.871], [11.788, 10.518, 3.179], [14.645, 1.528, 7.364], [6.075, 9.787, 10.242], [10.904, 6.628, 13.779], [8.375, 3.477, 5.962], [7.351, 2.027, 1.962], [6.802, 12.187, 7.56], [6.207, 14.326, 14.298], [9.228, 12.942, 3.973], [14.313, 5.286, 7.272], [3.767, 1.324, 1.554], [1.101, 14.771, 10.206], [0.173, 12.052, 3.201], [9.903, 13.648, 8.417], [4.962, 11.189, 13.197], [9.524, 10.549, 9.677], [4.621, 1.197, 11.027], [1.005, 12.984, 6.815], [5.484, 1.792, 5.209], [3.306, 0.878, 7.539], [14.103, 9.895, 6.049], [3.328, 12.485, 1.298], [7.337, 13.115, 11.147], [5.523, 3.72, 8.515], [13.042, 11.741, 8.836], [12.486, 13.369, 5.57], [2.479, 14.52, 4.203], [2.563, 14.049, 13.203], [9.248, 3.263, 9.2], [11.755, 2.801, 6.442], [10.452, 10.482, 6.419]], "Te": [[12.876, 0.457, 11.631], [13.388, 12.594, 12.131], [8.932, 7.614, 3.482], [2.381, 9.002, 10.871], [9.165, 0.415, 5.002], [8.138, 6.697, 8.852], [0.944, 7.059, 14.358], [13.339, 5.616, 10.851], [9.247, 1.343, 13.986], [11.368, 2.663, 2.685], [11.172, 13.741, 0.764], [2.077, 3.983, 9.793], [13.547, 12.573, 0.099], [4.385, 7.974, 1.602], [6.386, 9.941, 1.264], [14.072, 8.824, 12.378], [7.134, 8.3, 6.761], [9.986, 10.428, 13.252], [12.868, 6.368, 4.358], [2.535, 5.185, 1.232], [5.89, 6.141, 11.115], [10.125, 0.5, 11.528], [6.893, 5.986, 2.702], [9.816, 7.069, 11.589], [2.78, 7.17, 6.841], [5.443, 5.791, 5.117], [7.357, 9.912, 3.832], [0.296, 1.467, 0.902], [5.651, 3.56, 13.604], [4.193, 3.548, 4.147], [10.685, 6.559, 7.534], [2.057, 9.4, 0.778], [1.704, 4.515, 6.357], [3.377, 10.214, 7.34], [3.349, 6.853, 12.344], [11.17, 5.414, 2.415], [12.007, 8.726, 14.294], [14.274, 4.359, 13.072], [12.429, 1.933, 0.245], [0.616, 3.684, 2.526], [3.516, 10.565, 4.612], [7.419, 7.656, 12.879], [9.282, 11.564, 0.797], [1.945, 3.137, 12.414], [14.762, 7.889, 2.926], [8.379, 3.982, 13.882], [0.958, 7.727, 8.941]]}}, "notes_on_the_results": {"known_limit": "A later test found that the cells of amorphous Ge₁₈Te₄₇S₃₅ have partly unmixed. On average, Te is 78% of the atoms in a cell's richer half and 23% in the other, where a random mix would give about 55% and 39%. The means over the cells may therefore depend on their size, and needn't be a uniform film's. "}, "run_times": ["melt and quench on a learned NEP in LAMMPS, and an anneal on PET-MAD-S 1.6, 6 runs (100 atoms): 788 to 1,086 s each on 4 vCPUs (AMD EPYC, Intel Xeon).", "r²SCAN+rVV10 relaxation in VASP, 6 runs (100 atoms): 1,037 to 2,011 s each on 16 vCPUs (AMD EPYC, Intel Xeon).", "r²SCAN response to a field in VASP, 2 runs (100 atoms): 2,385 to 6,433 s each on 16 vCPUs (AMD EPYC, Intel Xeon).", "r²SCAN+rVV10 force constants in VASP (100 atoms): 770 s on 16 vCPUs (Intel Xeon).", "r²SCAN+rVV10 elastic constants in VASP, 6 runs (100 atoms): 1,027 to 1,862 s each on 16 vCPUs (AMD EPYC, Intel Xeon).", "HSE06 levels in VASP, 4 runs (100 atoms): 206 to 277 s each on 16 vCPUs (AMD EPYC).", "r²SCAN optical spectrum in VASP, 4 runs (100 atoms): 693 to 864 s each on 16 vCPUs (AMD EPYC).", "r²SCAN response to a field in VASP, with no result, 2 runs: 126 to 176 s each on 16 vCPUs (AMD EPYC)."]}